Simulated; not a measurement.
{"step": "NHNH* → NHN* + H*", "face": "Ru(10-15)", "about": "Part of a network of reactions for the thermal atomic layer deposition of Ru on itself. The slab was cut from the crystal at rev-vdW-DF2's lattice (a = 2.711, c = 4.276 Å), and is 7.2 Å thick, with its lowest 50% of atoms held. It has narrow (0001) terraces, between steps of both close-packed sorts. In rev-vdW-DF2's tests of this slab with Cl, CO and an adatom, a finer k-mesh than the energies' moved an energy of adsorption by up to 0.01 eV (0.6%), a wider cell (where the site was the same) by 0.01 eV (0.6%), and more held layers by 0.13 eV (7.0%), where the percentages are of those energies' mean size.", "method": "Plane-wave PAW DFT in our DFT code. rev-vdW-DF2 made the structures and vibrations, from starts that learned potentials proposed, and r²SCAN+rVV10, optB88-vdW and RPBE are single points on those structures. optB88-vdW is close kin to rev-vdW-DF2, so their agreement shows little, and RPBE has no dispersion, so it binds large fragments too weakly. A star marks what is adsorbed. Each fragment is alone in its cell on a clean face, where a film that grows is crowded and rough. Energies are electronic, with no zero-point energy unless they say so. The slab is Ru80, with its lowest 40 atoms held, in a cell of 1.35 nm² by 22.5 Å, with a dipole correction. Its k-mesh is 2×2 shifted for structures and 3×3 for energies, which are extrapolated from a Gaussian smearing of 0.2 eV. Each energy had a search for lower electronic states. rev-vdW-DF2's also tested for a magnet, and the other methods have spin only where it found one. Wavenumbers are with the slab held still, so by the reduced mass the stretch of a bond to one of its atoms is too low, by up to about half where that atom is much the lighter. Reactants and products are each at their lowest found, and apart, from runs that aren't among those timed here. Free molecules and solids were relaxed in rev-vdW-DF2 too, in cells and meshes of their own, and each method has one cutoff for them and the slab. Atoms count as bonded within 1.22 times the sum of their covalent radii plus 0.1 Å, and hollows of different stacking aren't told apart.", "search": "The learned potential PET-MAD began 18 scans and 40 guesses with the bonds half made, and refined the lowest, which it also tried at 24 other places. Another learned potential climbed from 32 copies of the lowest tops. DFT tried 2 of the lowest paths, and a lower one may exist. Moves between sites and conformers are taken to be faster than the step. One calculator jumped between all these structures, which is the likely cause of any warning on its trajectory's energy.", "known_errors": ["Against 15 barriers of small molecules on Ru, Rh, Ir and NiAl, derived from measurements (three are those of functionals that match molecular beams, one of them RPBE), the mean absolute error was 0.41 eV (46% of the mean size) in rev-vdW-DF2, 0.50 (55%) in r²SCAN+rVV10, 0.35 (39%) in optB88-vdW and 0.16 (18%) in RPBE. On average rev-vdW-DF2 put the 7 from the gas 0.56 eV (77%) too low, the 5 splittings on the surface 0.29 eV (31%) too low and the 3 recombinations 0.28 eV (22%) too high. In rev-vdW-DF2, 29 differences between them of over 0.2 eV (0.87 on average) were 58% off, and 86% had the right sign. So rev-vdW-DF2 missed our pass mark (0.2 eV and 25%, with differences under 50% off and 85% right in sign). RPBE met it. Trends between faces are barely tested. No measured case had a halogen, a precursor or a large ligand, or was on Mo or a silicide.", "A random 162 steps were searched again on PET-MAD alone, about three times as hard and from another seed. In rev-vdW-DF2 its top was over 0.1 eV lower (about 14% of a typical barrier) in 24, and that much higher in 11. Only 10 of the lower ones were converged saddles that lead to the products, and those were at most 0.5 eV lower.", "As a test of the program alone, VASP made r²SCAN+rVV10 single points on the same structures for 1099 steps of smaller fragments without spin. Its barriers differed from our DFT code's by a mean 0.004 eV (0.6% of their mean size), and by at most 0.03."], "outcome": "The top is a saddle that was converged on DFT's forces, with a negative curvature along its mode. DFT relaxations from its two sides gave the structures before and after it. Those could stop at 0.05 eV/Å, so either may be a shelf and no true minimum.", "top_above_the_reactants_eV": {"rev-vdW-DF2": 0.99, "r²SCAN+rVV10": 1.04, "optB88-vdW": 1.05, "RPBE": 0.99, "range": "0.06 eV, 6% of their mean size (0.06 eV without RPBE)"}, "top_above_the_free_molecule_eV": {"rev-vdW-DF2": -2.2, "r²SCAN+rVV10": -2.46, "optB88-vdW": -2.02, "RPBE": -1.09, "range": "1.37 eV, 71% of their mean size (0.44 eV without RPBE)", "signs": "agree"}, "reaction_energy_eV": {"rev-vdW-DF2": -0.47, "r²SCAN+rVV10": -0.52, "optB88-vdW": -0.45, "RPBE": -0.48, "range": "0.07 eV, 15% of their mean size (0.07 eV without RPBE)", "signs": "agree"}, "rates": {"about": "By transition-state theory, at kT/h over the highest in free energy of the top and the two sides, with no tunnelling, diffusion or count of equivalent paths. Where two fragments meet, a constant is per site, and is to be multiplied by both coverages. The adsorbate's atoms vibrate harmonically on a rigid slab, with imaginary modes and those under 50 cm⁻¹ raised to that, which understates the entropy of what is loosely bound.", "°C": [200, 300, 400], "forward": {"rev-vdW-DF2_zero_point_change_to_the_top_eV": -0.22, "rev-vdW-DF2_prefactor_over_the_top_at_300_°C_per_s": "1.4e+13", "log10_rate_constant_per_s": {"rev-vdW-DF2": [4.9, 6.4, 7.5], "r²SCAN+rVV10": [4.4, 6.0, 7.1], "optB88-vdW": [4.3, 5.9, 7.1], "RPBE": [4.9, 6.4, 7.5], "range": [0.6, 0.5, 0.4], "range_without_RPBE": [0.6, 0.5, 0.4]}}, "backward": {"rev-vdW-DF2_zero_point_change_to_the_top_eV": -0.06, "rev-vdW-DF2_prefactor_over_the_top_at_300_°C_per_s": "1.0e+13", "log10_rate_constant_per_s": {"rev-vdW-DF2": [-2.0, 0.6, 2.5], "r²SCAN+rVV10": [-3.1, -0.2, 1.8], "optB88-vdW": [-2.4, 0.3, 2.3], "RPBE": [-2.1, 0.6, 2.5], "range": [1.1, 0.8, 0.7], "range_without_RPBE": [1.1, 0.8, 0.7]}}, "from_the_gas": {"about": "Of an ideal gas that is trapped at every collision, and then either leaves or takes this step, on 15 sites a nm².", "collisions_per_site_and_s_at_10_Pa": [15000.0, 13000.0, 12000.0], "log10_chance_per_collision": {"rev-vdW-DF2": [0.0, 0.0, 0.0], "r²SCAN+rVV10": [0.0, 0.0, 0.0], "optB88-vdW": [0.0, 0.0, 0.0], "RPBE": [0.0, 0.0, 0.0], "range": [0.0, 0.0, 0.0], "range_without_RPBE": [0.0, 0.0, 0.0]}}}, "in_rev-vdW-DF2": {"apart": {"NHNH*": "N to 2 Ru (×2)", "H*": "H to 2 Ru", "NHN*": "N to 3 Ru; N to 2 Ru"}, "along_the_path": {"before": {"eV_against_the_top_on_the_structures_mesh": -0.98, "parting_N1–H2_Å": 1.03, "bonded": "N to 2 Ru (×2)"}, "top": {"eV_against_the_top_on_the_structures_mesh": 0.0, "parting_N1–H2_Å": 1.45, "bonded": "N to 2 Ru (×2); H to 1 Ru"}, "after": {"eV_against_the_top_on_the_structures_mesh": -0.75, "parting_N1–H2_Å": 3.2, "bonded": "N to 2 Ru (×2); H to 3 Ru"}}, "at_the_top": {"bonds_to_the_slab_Å": {"N1–Ru(s)": [2.0, 2.19], "H2–Ru(s)": [1.88], "N3–Ru(s)": [2.07, 2.12]}, "own_bonds_Å": {"N1–N3": 1.4, "N3–H4": 1.03}, "bader_charge_e": -0.78, "bader_charges_e": {"N1": -0.55, "H2": 0.06, "N3": -0.67, "H4": 0.39}, "work_function_eV": {"clean": 4.87, "with_it": 4.77}, "d_band_centre_of_the_bonded_atoms_when_clean_eV": -1.42, "largest_move_of_a_slab_atom_Å": 0.1, "wavenumbers_cm-1": "1240i 252 296 410 444 496 670 733 887 1076 1235 3298", "structure_Å": "N1 0.00 0.00 0.58; H2 -1.26 -0.64 0.24; N3 -0.18 1.39 0.55; H4 -0.70 1.72 1.37; Ru(s) -0.45 -0.69 -1.45; Ru(s) 1.82 -0.43 -0.14; Ru(s) -0.76 2.01 -1.39; Ru(s) 1.57 2.25 -0.16"}}, "notes": ["No barrier was sought between the gas and its adsorbed state."], "run_times": ["a search for a fragment's poses with the learned potential PET-MAD (84 atoms): 244 s on 16 vCPUs (Intel Xeon).", "a search for a step's saddles with the learned potential PET-MAD (84 atoms): 455 s on 16 vCPUs (AMD EPYC).", "rev-vdW-DF2 search for a saddle and its ends in our DFT code, with the learned potential PET-MAD choosing the steps (84 atoms): 748 s on 16 vCPUs (AMD EPYC).", "rev-vdW-DF2 relaxation of a slab in our DFT code (80 atoms): 45 s on 16 vCPUs (AMD EPYC).", "rev-vdW-DF2 single point on a slab in our DFT code, with a search for lower electronic states, 3 runs (80 to 84 atoms): 29 to 691 s each on 16 vCPUs (AMD EPYC, Intel Xeon).", "r²SCAN+rVV10 single point on a slab in our DFT code, with a search for lower electronic states, 2 runs (80 to 84 atoms): 156 to 441 s each on 16 vCPUs (AMD EPYC, Intel Xeon).", "optB88-vdW single point on a slab in our DFT code, with a search for lower electronic states, 2 runs (80 to 84 atoms): 54 to 88 s each on 16 vCPUs (AMD EPYC).", "RPBE single point on a slab in our DFT code, with a search for lower electronic states, 2 runs (80 to 84 atoms): 37 to 47 s each on 16 vCPUs (AMD EPYC).", "searches for saddles and their ends with a learned potential, and not DFT (84 atoms): 22 s on one shared H100.", "rev-vdW-DF2 force constants of an adsorbate by finite differences in our DFT code (84 atoms): 480 s on 16 vCPUs (AMD EPYC)."]}